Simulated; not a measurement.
{"material": "amorphous Si₇₄B₂₆ oxynitride with 68% N", "family": "silicate glasses and oxynitrides", "design": {"base": "Si", "second": "B", "second_percent": 26, "third": null, "third_percent": 0, "fourth": null, "fourth_percent": 0, "nitrogen": 68}, "nominal_atomic_percent": {"B": 10.85, "N": 39.61, "O": 18.64, "Si": 30.89}, "method": "One cell of this glass, which learned potentials quenched from the melt and DFT then relaxed. One cell's values scatter about the glass's. Springs kept the hot anions from pairing. So fast a quench leaves more disorder than a real glass has, and the composition may really crystallise or unmix. VASP then calculated the cells in r²SCAN+rVV10 at one k-point, without spin. A cell counts as relaxed if no force is over 0.15 eV/Å. A learned potential proposes how the ions follow a strain or a field, and directions in which it slides are pinned. That can leave one cell's modulus a fifth too high. The moduli are Voigt's averages, an upper bound. Neighbours are counted within 1.32 times the cation's usual distance to its three nearest anions, and their means are over the cations. The mean bond length averages each kind of bond's median. The formation energy is from the elements' crystals and molecules, whose runs had their own cutoff and k-meshes, with no correction. The electrons' responses are plain r²SCAN's. The spectrum is of independent electrons on a finer mesh, with the empty bands raised by HSE06's shift. Tauc's line is fitted where α is 30,000 to 200,000 per cm, and no gap is given where it ends well below the cells' lowest transitions. The index is at 633 nm, from ε∞ in a finite field, with that spectrum's dispersion.", "check_against_measurements": {"summary": "Against measurements on dense films and bulk glasses of oxides and oxynitrides, this method's mean error, and its root-mean-square error in a change, were: density 1% low and 5% (45 cases); Young's modulus 18% low and 21% (29 cases); index 1% high and 3% (34 cases); dielectric constant κ 3% low and 37% (76 cases); Tauc gap 13% low and 23% (31 cases, and 1 with no value). Over amorphous materials of all sorts, they were 1% high and 2% for 50 bond lengths, and 1% high and 13% for 53 coordination numbers. No formation energy or thermal conductivity was compared.", "properties": {"density": {"bar": "met", "least_change_taken_as_resolved": "12%"}, "Young's modulus": {"bar": "missed, with an error in a change of 21% (23% among films), against a bar of 11% and 64% for predicting no change", "least_change_taken_as_resolved": "26%"}, "refractive index": {"bar": "missed, with an error in a change of 4.1% among films, against a bar of 3.5% and 19% for predicting no change", "least_change_taken_as_resolved": "7%"}, "dielectric constant κ": {"bar": "missed, with an error in a change of 37% (45% among films), against a bar of 15% and 90% for predicting no change", "least_change_taken_as_resolved": "57%"}, "Tauc gap": {"bar": "missed, with an error in a change of 23%, against a bar of 9% and 39% for predicting no change", "least_change_taken_as_resolved": "26%"}, "mean bond length": {"bar": "missed, with an error in a change of 2.7% among films, against a bar of 2% and 22% for predicting no change", "least_change_taken_as_resolved": "4%"}, "mean coordination number": {"bar": "missed, with an error in a change of 13% (15% among films), against a bar of 10% and 69% for predicting no change", "least_change_taken_as_resolved": "17%"}}}, "caution": "Some of these results are doubtful; see the notes after them.", "atoms_in_the_cell": {"B": 11, "N": 39, "O": 18, "Si": 30}, "density_g_per_cm3": 2.632, "youngs_modulus_gpa": 169.279, "mean_coordination": 3.707, "mean_bond_length_angstrom": 1.657, "formation_energy_ev_per_atom": -1.483, "bulk_modulus_gpa": 115.285, "shear_modulus_gpa": 67.427, "failures": [], "structure_from_the_learned_potential": {"cubic_cell_side_angstrom": 10.416, "positions_angstrom": {"B": [[4.676, 5.932, 4.679], [8.633, 2.477, 7.122], [10.117, 8.932, 4.689], [8.712, 1.259, 5.676], [4.183, 9.929, 1.091], [0.792, 6.336, 8.854], [9.995, 9.309, 1.847], [2.501, 2.156, 0.195], [0.077, 9.388, 9.494], [8.692, 0.119, 0.144], [1.786, 1.444, 4.978]], "N": [[8.185, 3.468, 8.06], [8.944, 8.366, 5.209], [3.927, 5.417, 5.584], [0.998, 2.22, 3.985], [1.104, 6.387, 4.558], [8.183, 6.245, 3.706], [0.887, 8.891, 5.498], [7.1, 9.365, 6.828], [1.297, 2.113, 1.015], [1.388, 9.36, 8.673], [9.04, 2.689, 5.684], [6.613, 4.874, 9.807], [8.824, 10.208, 1.626], [3.242, 3.654, 7.808], [2.445, 4.231, 2.583], [6.799, 2.219, 0.776], [1.209, 6.827, 7.535], [7.529, 0.09, 9.6], [0.194, 8.767, 0.617], [10.415, 4.444, 2.856], [5.604, 2.285, 8.769], [9.852, 5.744, 8.986], [6.807, 8.687, 3.755], [8.377, 0.396, 4.607], [9.401, 8.71, 8.475], [9.355, 3.152, 0.121], [0.519, 3.041, 8.709], [1.359, 1.837, 6.296], [3.475, 3.204, 0.194], [6.376, 0.774, 3.013], [2.784, 1.328, 9.38], [8.623, 1.017, 7.112], [0.086, 8.925, 3.216], [7.694, 4.563, 1.822], [0.92, 4.277, 6.248], [9.942, 0.406, 9.815], [3.138, 8.682, 6.609], [4.994, 0.6, 0.599], [9.325, 6.169, 6.509]], "O": [[1.597, 6.866, 2.23], [2.966, 9.607, 0.583], [5.712, 4.512, 7.318], [4.587, 9.29, 2.228], [5.35, 6.426, 3.702], [4.911, 5.104, 1.496], [4.594, 2.702, 2.53], [6.832, 6.906, 5.838], [9.644, 6.416, 1.352], [8.706, 2.225, 2.595], [4.845, 9.843, 4.866], [7.39, 7.065, 8.298], [2.948, 8.402, 3.899], [4.139, 9.155, 8.875], [2.663, 0.488, 4.661], [6.666, 6.924, 1.533], [1.449, 6.595, 10.027], [3.931, 6.407, 8.09]], "Si": [[3.277, 9.464, 5.105], [4.171, 5.015, 7.194], [6.24, 1.176, 9.941], [3.937, 2.625, 9.022], [1.403, 7.983, 3.898], [8.234, 10.006, 8.04], [6.467, 7.801, 7.176], [6.435, 5.376, 0.916], [1.483, 8.532, 7.131], [3.866, 3.923, 1.691], [5.6, 1.664, 1.828], [9.506, 4.042, 9.045], [0.137, 1.99, 10.087], [2.798, 9.989, 9.405], [7.635, 9.351, 5.157], [0.596, 7.164, 0.894], [8.101, 0.751, 2.927], [9.007, 6.993, 8.087], [1.391, 5.446, 3.147], [8.388, 6.777, 5.287], [1.097, 3.067, 2.496], [8.147, 3.057, 1.274], [4.255, 7.987, 7.711], [6.555, 3.844, 8.547], [0.584, 5.922, 6.172], [5.564, 9.762, 3.416], [9.014, 5.39, 2.463], [6.767, 7.092, 3.141], [0.264, 2.94, 5.387], [1.638, 3.147, 7.383]]}}, "structure_relaxed_by_dft": {"cubic_cell_side_angstrom": 10.425, "positions_angstrom": {"B": [[4.681, 5.922, 4.686], [8.642, 2.466, 7.112], [10.116, 8.957, 4.666], [8.747, 1.235, 5.675], [4.175, 9.943, 1.106], [0.792, 6.34, 8.866], [10.007, 9.347, 1.837], [2.509, 2.157, 0.194], [0.083, 9.388, 9.514], [8.686, 0.121, 0.149], [1.809, 1.442, 4.982]], "N": [[8.195, 3.474, 8.039], [8.945, 8.269, 5.083], [3.921, 5.421, 5.594], [1.016, 2.221, 3.985], [1.084, 6.394, 4.568], [8.142, 6.184, 3.692], [0.823, 8.925, 5.535], [7.185, 9.308, 6.816], [1.302, 2.121, 1.011], [1.389, 9.355, 8.691], [9.07, 2.667, 5.68], [6.734, 4.877, 9.81], [8.83, 10.241, 1.628], [3.239, 3.663, 7.813], [2.446, 4.258, 2.565], [6.793, 2.232, 0.782], [1.198, 6.842, 7.542], [7.535, 0.104, 9.611], [0.198, 8.793, 0.62], [10.424, 4.449, 2.847], [5.616, 2.291, 8.771], [9.852, 5.75, 8.999], [6.829, 8.681, 3.733], [8.44, 0.353, 4.604], [9.389, 8.714, 8.513], [9.351, 3.147, 0.115], [0.51, 3.045, 8.717], [1.38, 1.847, 6.302], [3.473, 3.219, 0.184], [6.392, 0.785, 3.04], [2.798, 1.326, 9.387], [8.631, 1.008, 7.122], [0.091, 8.976, 3.215], [7.702, 4.584, 1.774], [0.905, 4.283, 6.264], [9.945, 0.411, 9.836], [3.128, 8.698, 6.614], [4.997, 0.605, 0.621], [9.318, 6.202, 6.53]], "O": [[1.587, 6.901, 2.258], [2.959, 9.614, 0.59], [5.704, 4.578, 7.399], [4.58, 9.314, 2.256], [5.332, 6.417, 3.683], [4.912, 5.12, 1.431], [4.604, 2.736, 2.532], [6.805, 6.87, 5.836], [9.657, 6.456, 1.37], [8.694, 2.257, 2.62], [4.888, 9.804, 4.891], [7.368, 7.049, 8.324], [2.931, 8.409, 3.931], [4.153, 9.177, 8.884], [2.696, 0.485, 4.674], [6.663, 6.948, 1.507], [1.443, 6.591, 10.047], [3.919, 6.429, 8.107]], "Si": [[3.312, 9.476, 5.117], [4.146, 5.035, 7.207], [6.229, 1.176, 9.962], [3.935, 2.632, 9.029], [1.39, 7.979, 3.89], [8.253, 10.016, 8.057], [6.46, 7.776, 7.177], [6.434, 5.407, 0.915], [1.476, 8.549, 7.146], [3.863, 3.935, 1.671], [5.603, 1.672, 1.851], [9.511, 4.046, 9.051], [0.147, 2.004, 10.1], [2.798, 9.999, 9.415], [7.653, 9.335, 5.142], [0.612, 7.196, 0.9], [8.119, 0.764, 2.936], [8.996, 7.009, 8.135], [1.389, 5.453, 3.153], [8.347, 6.688, 5.282], [1.106, 3.068, 2.497], [8.153, 3.047, 1.273], [4.247, 8.007, 7.722], [6.573, 3.806, 8.534], [0.586, 5.93, 6.183], [5.583, 9.773, 3.423], [9.039, 5.396, 2.442], [6.743, 7.089, 3.125], [0.285, 2.937, 5.384], [1.634, 3.148, 7.399]]}}, "notes_on_the_results": {"known_limit": "Over the 6 cells of amorphous Si₇₄B₂₆ oxynitride with 68% N, 6 of the 64 B atoms have only two neighbours. The learned potential's fast quench often leaves such atoms, so boron's coordination here, and the properties that depend on it, needn't be a real glass's."}, "run_times": ["melt and quench on the learned potential PET-MAD-S 1.6 (with VASP's single points, to correct its pressure), 6 runs (96 to 103 atoms): 6,808 to 9,108 s each on 4 vCPUs (AMD EPYC).", "r²SCAN+rVV10 relaxation in VASP, 6 runs (96 to 103 atoms): 149 to 1,116 s each on 16 vCPUs (AMD EPYC, Intel Xeon).", "r²SCAN response to a field in VASP, 4 runs (96 to 103 atoms): 939 to 1,184 s each on 16 vCPUs (AMD EPYC).", "r²SCAN+rVV10 force constants in VASP, 4 runs (96 to 103 atoms): 453 to 529 s each on 16 vCPUs (AMD EPYC, Intel Xeon).", "r²SCAN+rVV10 elastic constants in VASP, 6 runs (96 to 103 atoms): 431 to 1,840 s each on 16 vCPUs (AMD EPYC, Intel Xeon).", "HSE06 levels in VASP, 4 runs (96 to 103 atoms): 59 to 147 s each on 16 vCPUs (AMD EPYC, Intel Xeon).", "r²SCAN optical spectrum in VASP, 4 runs (96 to 103 atoms): 462 to 600 s each on 16 vCPUs (AMD EPYC)."]}